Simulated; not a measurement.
{"formula": "Gd2Ti4O11", "space_group": "C2/c", "property": "Raman spectrum", "method": {"name": "harmonic modes at Γ, from force constants by displacements in r²SCAN, and Raman tensors by perturbation theory in PBEsol, with Placzek's formula for a powder's areas at 532 nm and 300 K, off resonance", "program": "The DFT code, with our own scripts for the modes, their symmetries and their areas", "known_error": "In our tests on 11 magnets with a gap, ten of them with a U, half of 62 measured Raman lines were met within 1.2%, and nine in ten within 3.8%."}, "notes": ["Strongest means of largest area. Widths aren't calculated, and a narrow line may stand taller.", "At third order the DFT code takes a magnet only in a GGA without a U, whose gap is usually far too narrow, and the response may then be several times too large. So the lines' areas, the permittivity and any longitudinal frequency are unsettled, and nothing that rests on them counts as a value.", "Only a few kinds of bond are examined in naming a mode's motion, so it may also stretch others.", "Scattering by magnons is left out.", "The remaining notes are on the crystal's structure and ground state.", "In a wide-gap oxide of Ti, V, Nb, Ta, Mo or W, the gap in r²SCAN is typically 0 to 15% below the measured edge of absorption, by our tests.", "r²SCAN can choose the wrong magnetic order, or give one to a crystal that really has none."], "caution": "The crystal's structure or ground state is in some doubt; see the notes after the results.", "structure": {"cell": {"a": 13.386, "b": 5.061, "c": 12.589, "beta": 108.85}, "sites": [["Gd", "8f", 0.1976, 0.0071, 0.0939], ["Ti", "8f", 0.0306, 0.4474, 0.9027], ["Ti", "8f", 0.1123, 0.0592, 0.3096], ["O", "4e", 0, 0.3472, 0.25], ["O", "8f", 0.0462, 0.1395, 0.6671], ["O", "8f", 0.0688, 0.347, 0.0564], ["O", "8f", 0.1401, 0.2748, 0.4416], ["O", "8f", 0.1607, 0.2325, 0.9025], ["O", "8f", 0.2212, 0.1764, 0.2757]], "relaxed_in": "r²SCAN", "starting_structure": "a guess, made by putting other elements into another crystal's structure, and relaxing or resizing it with learned potentials"}, "values": {"lines_allowed_by_symmetry": 51, "strongest_line_cm-1": null, "strongest_line_percent_of_area": null, "strongest_line_efficiency_1e-9_per_cm_per_sr": null, "total_efficiency_1e-9_per_cm_per_sr": null, "lines": [{"frequency_cm-1": 85, "symmetry": "Ag", "area_percent_of_strongest": null, "kinetic_energy_and_motion": "Gd 67%, Ti 18%"}, {"frequency_cm-1": 87, "symmetry": "Bg", "area_percent_of_strongest": null, "kinetic_energy_and_motion": "Gd 75%, Ti 17%"}, {"frequency_cm-1": 99, "symmetry": "Ag", "area_percent_of_strongest": null, "kinetic_energy_and_motion": "Gd 72%, Ti 18%"}, {"frequency_cm-1": 100, "symmetry": "Bg", "area_percent_of_strongest": null, "kinetic_energy_and_motion": "Gd 88%"}, {"frequency_cm-1": 115, "symmetry": "Ag", "area_percent_of_strongest": null, "kinetic_energy_and_motion": "Gd 84%"}, {"frequency_cm-1": 125, "symmetry": "Bg", "area_percent_of_strongest": null, "kinetic_energy_and_motion": "Gd 94%"}, {"frequency_cm-1": 133, "symmetry": "Ag", "area_percent_of_strongest": null, "kinetic_energy_and_motion": "Ti 52%, Gd 32%, O 17%"}, {"frequency_cm-1": 145, "symmetry": "Bg", "area_percent_of_strongest": null, "kinetic_energy_and_motion": "Ti 69%, O 29%"}, {"frequency_cm-1": 163, "symmetry": "Bg", "area_percent_of_strongest": null, "kinetic_energy_and_motion": "O 54%, Ti 29%, Gd 17%"}, {"frequency_cm-1": 174, "symmetry": "Ag", "area_percent_of_strongest": null, "kinetic_energy_and_motion": "Ti 67%, O 19%"}, {"frequency_cm-1": 180, "symmetry": "Ag", "area_percent_of_strongest": null, "kinetic_energy_and_motion": "O 90%"}, {"frequency_cm-1": 184, "symmetry": "Bg", "area_percent_of_strongest": null, "kinetic_energy_and_motion": "O 63%, Ti 34%"}, {"frequency_cm-1": 187, "symmetry": "Bg", "area_percent_of_strongest": null, "kinetic_energy_and_motion": "O 51%, Ti 45%"}, {"frequency_cm-1": 202, "symmetry": "Ag", "area_percent_of_strongest": null, "kinetic_energy_and_motion": "O 83%"}, {"frequency_cm-1": 219, "symmetry": "Bg", "area_percent_of_strongest": null, "kinetic_energy_and_motion": "O 62%, Ti 37%"}, {"frequency_cm-1": 224, "symmetry": "Ag", "area_percent_of_strongest": null, "kinetic_energy_and_motion": "Ti 45%, O 37%, Gd 19%"}, {"frequency_cm-1": 241, "symmetry": "Bg", "area_percent_of_strongest": null, "kinetic_energy_and_motion": "O 58%, Ti 39%"}, {"frequency_cm-1": 247, "symmetry": "Ag", "area_percent_of_strongest": null, "kinetic_energy_and_motion": "O 78%, Ti 21%"}, {"frequency_cm-1": 278, "symmetry": "Bg", "area_percent_of_strongest": null, "kinetic_energy_and_motion": "O 61%, Ti 34%"}, {"frequency_cm-1": 281, "symmetry": "Ag", "area_percent_of_strongest": null, "kinetic_energy_and_motion": "O 90%"}, {"frequency_cm-1": 308, "symmetry": "Bg", "area_percent_of_strongest": null, "kinetic_energy_and_motion": "O 63%, Ti 35%"}, {"frequency_cm-1": 311, "symmetry": "Ag", "area_percent_of_strongest": null, "kinetic_energy_and_motion": "O 67%, Ti 31%; stretches Ti–O"}, {"frequency_cm-1": 318, "symmetry": "Bg", "area_percent_of_strongest": null, "kinetic_energy_and_motion": "O 79%, Ti 19%"}, {"frequency_cm-1": 342, "symmetry": "Ag", "area_percent_of_strongest": null, "kinetic_energy_and_motion": "O 73%, Ti 25%"}, {"frequency_cm-1": 345, "symmetry": "Bg", "area_percent_of_strongest": null, "kinetic_energy_and_motion": "O 81%, Ti 18%"}, {"frequency_cm-1": 362, "symmetry": "Bg", "area_percent_of_strongest": null, "kinetic_energy_and_motion": "O 82%, Ti 17%"}, {"frequency_cm-1": 369, "symmetry": "Ag", "area_percent_of_strongest": null, "kinetic_energy_and_motion": "O 58%, Ti 41%"}, {"frequency_cm-1": 382, "symmetry": "Bg", "area_percent_of_strongest": null, "kinetic_energy_and_motion": "O 58%, Ti 41%"}, {"frequency_cm-1": 385, "symmetry": "Ag", "area_percent_of_strongest": null, "kinetic_energy_and_motion": "O 67%, Ti 32%"}, {"frequency_cm-1": 411, "symmetry": "Ag", "area_percent_of_strongest": null, "kinetic_energy_and_motion": "O 55%, Ti 44%; stretches Ti–O"}, {"frequency_cm-1": 422, "symmetry": "Bg", "area_percent_of_strongest": null, "kinetic_energy_and_motion": "O 65%, Ti 34%"}, {"frequency_cm-1": 446, "symmetry": "Bg", "area_percent_of_strongest": null, "kinetic_energy_and_motion": "O 91%"}, {"frequency_cm-1": 449, "symmetry": "Ag", "area_percent_of_strongest": null, "kinetic_energy_and_motion": "O 85%; stretches Ti–O"}, {"frequency_cm-1": 452, "symmetry": "Ag", "area_percent_of_strongest": null, "kinetic_energy_and_motion": "O 90%; stretches Ti–O"}, {"frequency_cm-1": 468, "symmetry": "Bg", "area_percent_of_strongest": null, "kinetic_energy_and_motion": "O 89%"}, {"frequency_cm-1": 472, "symmetry": "Ag", "area_percent_of_strongest": null, "kinetic_energy_and_motion": "O 70%, Ti 29%"}, {"frequency_cm-1": 484, "symmetry": "Bg", "area_percent_of_strongest": null, "kinetic_energy_and_motion": "O 96%; stretches Ti–O"}, {"frequency_cm-1": 485, "symmetry": "Ag", "area_percent_of_strongest": null, "kinetic_energy_and_motion": "O 75%, Ti 24%; stretches Ti–O"}, {"frequency_cm-1": 505, "symmetry": "Ag", "area_percent_of_strongest": null, "kinetic_energy_and_motion": "O 93%; stretches Ti–O"}, {"frequency_cm-1": 522, "symmetry": "Bg", "area_percent_of_strongest": null, "kinetic_energy_and_motion": "O 87%; stretches Ti–O"}, {"frequency_cm-1": 579, "symmetry": "Ag", "area_percent_of_strongest": null, "kinetic_energy_and_motion": "O 83%, Ti 17%; stretches Ti–O"}, {"frequency_cm-1": 581, "symmetry": "Bg", "area_percent_of_strongest": null, "kinetic_energy_and_motion": "O 81%, Ti 19%; stretches Ti–O"}, {"frequency_cm-1": 600, "symmetry": "Bg", "area_percent_of_strongest": null, "kinetic_energy_and_motion": "O 89%; stretches Ti–O"}, {"frequency_cm-1": 622, "symmetry": "Ag", "area_percent_of_strongest": null, "kinetic_energy_and_motion": "O 81%, Ti 19%; stretches Ti–O"}, {"frequency_cm-1": 643, "symmetry": "Bg", "area_percent_of_strongest": null, "kinetic_energy_and_motion": "O 82%, Ti 18%; stretches Ti–O"}, {"frequency_cm-1": 684, "symmetry": "Ag", "area_percent_of_strongest": null, "kinetic_energy_and_motion": "O 87%; stretches Ti–O"}, {"frequency_cm-1": 701, "symmetry": "Bg", "area_percent_of_strongest": null, "kinetic_energy_and_motion": "O 96%; stretches Ti–O"}, {"frequency_cm-1": 735, "symmetry": "Ag", "area_percent_of_strongest": null, "kinetic_energy_and_motion": "O 94%; stretches Ti–O"}, {"frequency_cm-1": 751, "symmetry": "Bg", "area_percent_of_strongest": null, "kinetic_energy_and_motion": "O 84%, Ti 16%; stretches Ti–O"}, {"frequency_cm-1": 785, "symmetry": "Bg", "area_percent_of_strongest": null, "kinetic_energy_and_motion": "O 83%, Ti 16%; stretches Ti–O"}, {"frequency_cm-1": 821, "symmetry": "Ag", "area_percent_of_strongest": null, "kinetic_energy_and_motion": "O 78%, Ti 22%; stretches Ti–O"}], "optical_modes_by_where_symmetry_allows_them": {"Raman": "25Ag + 26Bg", "infrared": "24Au + 24Bu"}, "mean_electronic_permittivity_in_PBEsol": null}, "ground_state": {"method": "r²SCAN", "program": "dft", "energy_above_hull_meV_per_atom": 0, "magnetic_order": "antiferromagnetic", "kind_of_order_is_decided_in_this_method": false}, "notes_on_the_results": {"notes": ["By the unsettled areas, the line of largest area, at 821 cm⁻¹ and of symmetry Ag, has an efficiency of 366 × 10⁻⁹ per cm and steradian, and 14% of the area of all the lines. Together, they have 2526 × 10⁻⁹ per cm and steradian.", "In the vibration at 821 cm⁻¹, with the largest move of an atom taken as 0.1 Å, the first-order changes of length include −0.02 to +0.13 Å for Ti–O (1.75 to 2.05 Å long, and changing most at 1.75) and −0.03 to 0.00 Å for Gd–O (2.30 to 2.63 Å long, and changing most at 2.37).", "For the three strongest lines by the unsettled areas, the sites with at least 15% of the kinetic energy are: O6 (63%) and Ti2 (21%) in the Ag line at 821 cm⁻¹; O3 (44%) and O5 (30%) in the Ag line at 684 cm⁻¹; Ti1 (50%) and Ti2 (17%) in the Ag line at 174 cm⁻¹. An element's sites are numbered in the structure's order.", "A separate calculation of its harmonic spectrum, by frozen waves, found no imaginary mode at its own wavevectors.", "The remaining notes are on the crystal's structure and ground state.", "The magnetic order is undecided, since the lowest states are too close to rank with confidence."]}, "run_times": {"this_property": ["r²SCAN finite-difference Γ-point phonons with their ground state (34 atoms, 30 k-points, spin-polarised): 42 min on 16 vCPUs (AMD EPYC).", "PBEsol single point, 2 runs (34 atoms, 30 k-points, spin-polarised): 34 to 84 s each on 4 vCPUs.", "PBEsol single point (34 atoms, 120 k-points, spin-polarised): 43 s on 16 vCPUs (AMD EPYC).", "PBEsol DFPT Raman tensors and χ⁽²⁾ with their ground state (34 atoms, 18 k-points, 256-point k-mesh for the field's response in a reduced basis, spin-polarised): 2.5 h on 32 vCPUs (AMD EPYC).", "PBEsol single point with band energies, 2 runs (34 atoms, 120 k-points, spin-polarised): 57 s (bands at 15 k-points) and 1.7 min (bands at 62 k-points) on 16 vCPUs (AMD EPYC).", "Together these used 92 vCPU-hours."]}}